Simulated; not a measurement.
{"formula": "MnAl2Se3S", "space_group": "P1", "property": "surface energy and band edges", "of": {"face": "(1 0 -1)", "terminations": ["Mn, with S at 0.61 Å beneath it as cut", "Se, with Al at 0.59 Å beneath it as cut"]}, "method": {"name": "r²SCAN on a slab", "program": "dft"}, "notes": ["The cut breaks 5.8 Mn–Se (2.55 Å) and 2.9 Al–S (2.27 Å) bonds per nm², for the two new faces together.", "The slab's two sides differ, so its energy and stress are their means, and any pair of numbers is in the order of the terminations.", "The slab is bare and stoichiometric. A learned potential (PET-OMat) chose its cut.", "The remaining notes are on the crystal's structure and ground state.", "r²SCAN can choose the wrong magnetic order, or give one to a crystal that really has none."], "caution": "Some of these results are doubtful; see the notes after them.", "values": {"mean_surface_energy_J_per_m2": null, "ionisation_energy_eV": null, "electron_affinity_eV": null}, "structure": {"cell": {"a": 5.628, "b": 5.679, "c": 6.631, "alpha": 115.28, "beta": 114.29, "gamma": 90.54}, "sites": [["Mn", "1a", 0, 0, 0], ["Al", "1a", 0.2418, 0.7312, 0.4868], ["Al", "1a", 0.4846, 0.4861, 0.9951], ["Se", "1a", 0.1123, 0.5899, 0.7261], ["Se", "1a", 0.6003, 0.1188, 0.7272], ["Se", "1a", 0.8598, 0.8613, 0.2601], ["S", "1a", 0.3692, 0.389, 0.2463]], "relaxed_in": "r²SCAN", "starting_structure": "a calculated one from the Open Quantum Materials Database", "slab": {"atoms": 70, "thickness_A": 24.8, "surface_cell": {"a": 6.67, "b": 10.49, "gamma": 79.5}}}, "ground_state": {"method": "r²SCAN", "program": "dft", "energy_above_hull_meV_per_atom": 3, "magnetic_order": "antiferromagnetic"}, "notes_on_the_results": {"notes": ["As cut, the slab has an electric field inside, from a polar cut or from charge that passes between its sides, and it wasn't relaxed. Another termination of this face needn't have one. Such a field tilts a slab's levels, and makes its energy depend on its thickness. So its figures are unreliable, and none is given as a value.", "The remaining notes are on the crystal's structure and ground state.", "Without a U, the gap in r²SCAN of a compound with moments on an open d shell can be several times too narrow."], "on_the_method": {"known_error": "None applies, since it gives no value."}}, "run_times": {"this_property": ["The learned potential PET-OMat, first guess at the structure, which DFT may not use (14 atoms): 10 s on 4 vCPUs (AMD EPYC).", "The learned potential PET-OMat, screening and relaxations of candidate slabs, 6 runs (at most 96 atoms): from 65 s (1 face) to 3.5 min (13 faces) on 16 vCPUs, summing to 12 min.", "r²SCAN single point, 34 runs (spin-polarised): from 7 s (14 atoms, 40 k-points) to 8.9 min (70 atoms, 45 k-points, cell with vacuum) on 16 vCPUs, summing to 85 min.", "r²SCAN relaxation in a fixed cell, 2 runs (4 k-points, spin-polarised, cell with vacuum): 77 s (56 atoms, 6 steps) and 3.7 min (84 atoms, 7 steps) on 16 vCPUs.", "r²SCAN single point with band energies (84 atoms, 9 k-points, bands at 14 k-points, spin-polarised, cell with vacuum): 6.3 min on 16 vCPUs (AMD EPYC).", "r²SCAN single point with band energies (14 atoms, 24 k-points, bands at 1 k-point, spin-polarised): 17 s on 4 vCPUs (AMD EPYC).", "HSE06 single point with band energies (14 atoms, 24 k-points, bands at 5 k-points, spin-polarised): 54 s on 16 vCPUs (AMD EPYC).", "HSE06 single point (56 atoms, 4 k-points, spin-polarised, cell with vacuum): 5.5 min on 16 vCPUs (AMD EPYC).", "Together these used 31 vCPU-hours.", "These runs were for 10 cuts of its faces together."]}}